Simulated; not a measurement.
{"material": "amorphous Ta₇₈Ni₂₂", "nominal_atomic_percent": {"Ni": 22.0, "Ta": 78.0}, "how_its_cells_were_made": "The learned potential PET-MAD-S 1.6 cooled 6 melts of about 100 atoms (starting temperature 2500 to 2900 K) at 20 to 23 K/ps, with its pressure corrected to DFT's, to 45% of their starting temperature, and then to 300 K in a few ps. VASP, in r²SCAN at one k-point, without spin, then relaxed each glass's atoms and volume at 0 K. So fast a quench leaves more disorder than a real glass has, and the composition may really crystallise or unmix.", "cells": 6, "density": {"method": "The volume that VASP's r²SCAN gave after the learned potential's quench.", "known_error": "Against 31 measured amorphous metals it was 3% high on average, and its root-mean-square error in a change was 9%.", "g_per_cm3": 15.3}, "resistivity": {"method": "Calculated by the Kubo–Greenwood formula, in r²SCAN without spin, by our plane-wave PAW DFT code, at 500 eV on a shifted 3×3×3 mesh. The formula's delta function is broadened to a half-width of 0.1 eV at 1/e of its height. The cells' conductivities are averaged over the axes and then over the cells. The structure is VASP's relaxed one, with no thermal motion, so the temperature enters only by the Fermi function. Spin–orbit coupling, localisation beyond the cell, and a real sample's impurities, voids and surfaces are left out.", "known_error": "It narrowly missed our bar on 93 measured amorphous metals with under 40% of Mn, Fe and Co. It was about 10% low on average, and the root-mean-square error of the logarithm was 26% (32% among films), against 53% for one constant. By a split made afterwards, the 71 that are based on transition metals give 21% against 28%, with 83% of clearly different pairs in the right order, where our bar is 85%. All ten that measure over 300 µΩ cm came out at 0.4 to 0.7 of that. Only one of the 93 held nitrogen, and none was a boride or phosphide of an early transition metal.", "numerical_tests": "In tests on other cells, a 4×4×4 mesh moved seven resistivities by −2 to +7%. In PBEsol, 200 atoms moved three glasses' by about 1%, and raised a better conductor's by 19%. Our own sum on VASP's matrix elements agreed within 3% in three cells, in r²SCAN and PBEsol.", "cautions": ["Some of these results are doubtful; see the notes after them."], "at_300_k_microohm_cm": 152.0, "its_standard_error_over_the_cells": 2.0, "by_cell_microohm_cm": {"1": 144.0, "2": 158.0, "3": 154.0, "4": 155.0, "5": 151.0, "6": 150.0}, "at_other_broadenings_microohm_cm": {"0.05 eV": 154.0, "0.2 eV": 149.0, "0.4 eV": 143.0}, "notes_on_the_results": {"cautions": ["In cell 1, Bragg reflections are stronger than in most of our glasses, and such partial order can lower the resistivity.", "In cell 2, the program found no broadening at which the conductivity is level at 300 K.", "Among the checked alloys that were calculated at 100 to 200 µΩ cm, one constant did as well as this method (22%), so a small difference from another such alloy may not be real."]}}, "thermal_conductivity": {"method": "The electrons' part is from the same Kubo–Greenwood sums, in r²SCAN without spin, by our plane-wave PAW DFT code. The vibrations' part is by the harmonic theory of Allen and Feldman, in r²SCAN without spin, by our plane-wave PAW DFT code. That relaxed the atoms of cells 1 and 2 again, and found the force constants by perturbation theory, at 500 eV and Γ with the levels smeared by 0.2 eV. They were interpolated to 4×4×4 wavevectors, and the theory's delta function was given a standard deviation of 0.43 to 0.44 meV. The structure is frozen at every temperature. Anharmonicity and the long free paths of sound waves are left out.", "known_error": "It failed our check on 17 totals from laboratories, with a root-mean-square error of the logarithm of 44%, against 42% for a guess from one resistivity for all. Without one paper's three Fe–Sn films, whose values are indirect, those are 27 and 39%. By a split made afterwards, the seven non-magnetic ones, all bulk glasses of Zr or Pd, give 9 and 15%, but are too few to judge by. The electrons' part has the resistivity's error. In five non-magnetic glasses the vibrations' part was 0.4 to 0.8 of what the measured total leaves after the Wiedemann–Franz law. Only room temperature was compared.", "total_at_300_k_w_per_m_k": 5.36, "electrons_part_at_300_k_w_per_m_k": 4.83, "their_lorenz_number_v2_per_k2": 2.45e-08, "vibrations_part_at_300_k_w_per_m_k": 0.53, "total_by_temperature_w_per_m_k": {"100 K": 2.06, "150 K": 2.91, "200 K": 3.74, "250 K": 4.55, "300 K": 5.36, "400 K": 7.0, "500 K": 8.66, "600 K": 10.3}}, "thermopower": {"method": "The same Kubo–Greenwood sums, in r²SCAN without spin, by our plane-wave PAW DFT code.", "known_error": "It isn't converged in the mesh or the broadening, and halving or doubling that flipped its sign in about a third of 270 alloys. In three papers' nine glasses, eight of them based on Ca or Ga, its sign was right, and its root-mean-square error was 4 µV/K, against 6 for guessing zero. It didn't follow their changes with composition.", "at_300_k_microvolt_per_k": 0.5, "its_standard_error_over_the_cells": 0.7, "at_other_broadenings_microvolt_per_k": {"0.05 eV": -1.8, "0.2 eV": 1.8}}, "density_of_states": {"method": "Our sums over the same levels, in r²SCAN without spin, by our plane-wave PAW DFT code, each broadened by exp(−x²/s²) with s = 0.15 eV, and counting both spins.", "known_error": "It wasn't checked against measurements. A measured Sommerfeld coefficient is larger than the bare one, by the electrons' coupling to vibrations and spins.", "at_the_fermi_level_per_ev_and_atom": 0.84, "bare_sommerfeld_coefficient_mj_per_k2_and_mole_of_atoms": 2.0, "by_depth_below_the_fermi_level_per_ev_and_atom": {"0.5 eV": 1.03, "1 eV": 1.21, "1.5 eV": 1.35, "2 eV": 1.42, "2.5 eV": 1.48, "3 eV": 1.39, "3.5 eV": 0.93, "4 eV": 0.91, "4.5 eV": 0.87, "5 eV": 0.39, "5.5 eV": 0.21, "6 eV": 0.13, "6.5 eV": 0.17, "7 eV": 0.07, "7.5 eV": 0.08, "8 eV": 0.05}}, "thermodynamics": {"method": "Our harmonic sums over the modes of cells 1 and 2, in r²SCAN without spin, by our plane-wave PAW DFT code, at constant volume and with no part for electrons or spins.", "known_error": "They weren't checked against measurements. They leave out anharmonicity, expansion, the glass transition and the configurational entropy.", "heat_capacity_j_per_g_k": {"100 K": 0.117, "150 K": 0.139, "200 K": 0.148, "250 K": 0.153, "300 K": 0.155, "400 K": 0.158, "500 K": 0.16, "600 K": 0.16}, "vibrational_entropy_at_300_k_j_per_k_and_mole_of_atoms": 38.7, "zero_point_energy_mev_per_atom": 25.3}, "run_times": ["r²SCAN ground state and Kubo–Greenwood sums in our DFT code, 6 runs (100 atoms): 343 to 376 s each on 16 vCPUs (AMD EPYC).", "r²SCAN relaxation, perturbation theory and Allen–Feldman sums in our DFT code, 2 runs (100 atoms): 907 to 929 s each on 16 vCPUs (AMD EPYC)."]}